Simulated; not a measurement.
{"formula": "SrWO4", "space_group": "I4_1/a", "property": "Bader charges", "method": {"name": "r²SCAN, with Bader's analysis of the density", "program": "our DFT code", "known_error": "In our tests on over 100 crystals, our DFT code's and VASP's mean charges of an element differed by 0.01 e in the median, and by about 0.3 e at most, in perchlorates, where our DFT code's match a calculation with all the electrons."}, "notes": ["A Bader charge is not an oxidation state: in a salt it's usually smaller, and in an alloy it also counts how the atoms share the space.", "Our own script averages the atoms' charges, and gives any maximum of the density on a bond between two like atoms of a non-metal or metalloid to those atoms.", "The values leave out spin–orbit coupling.", "The remaining notes are on the crystal's structure and ground state.", "In a wide-gap oxide of Ti, V, Nb, Ta, Mo or W, the gap in r²SCAN is typically 0 to 15% below the measured edge of absorption, by our tests."], "structure": {"origin_choice": 2, "cell": {"a": 5.431, "c": 11.936}, "sites": [["Sr", "4a", 0, 0.25, 0.125], ["W", "4b", 0, 0.25, 0.625], ["O", "16f", 0.1411, 0.015, 0.7076]], "relaxed_in": "r²SCAN", "starting_structure": "a calculated one from the Materials Project"}, "values": {"mean_charges_e": {"Sr": 1.7, "W": 2.98, "O": -1.17}, "mean_basin_volumes_Å3": {"Sr": 16.4, "W": 10.4, "O": 15.3}}, "ground_state": {"method": "r²SCAN", "program": "our DFT code", "energy_above_hull_meV_per_atom": 0, "magnetic_order": "none"}, "run_times": {"this_property": ["Our DFT code, r²SCAN single point with Bader charges (12 atoms, 200 k-points): 12 s on 4 vCPUs (Intel Xeon)."]}}